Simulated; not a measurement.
{"formula": "C15H8OCl4", "space_group": "P1", "property": "band gap", "method": {"name": "HSE06, without phonons or spin–orbit coupling, but for the values that name the coupling", "program": "dft", "known_error": ""}, "notes": ["Coordinates of k are in the reciprocal axes of the conventional cell."], "structure": {"cell": {"a": 3.724, "b": 6.7, "c": 13.606, "alpha": 98.74, "beta": 97.06, "gamma": 92.32}, "sites": [["C", "1a", 0, 0, 0], ["C", "1a", 0.0126, 0.8698, 0.4639], ["C", "1a", 0.0906, 0.864, 0.2619], ["C", "1a", 0.1249, 0.8446, 0.1519], ["C", "1a", 0.1561, 0.0432, 0.4336], ["C", "1a", 0.1936, 0.0377, 0.332], ["C", "1a", 0.6126, 0.4728, 0.9249], ["C", "1a", 0.6407, 0.4365, 0.8228], ["C", "1a", 0.7251, 0.3296, 0.9831], ["C", "1a", 0.7833, 0.2618, 0.7784], ["C", "1a", 0.8694, 0.1507, 0.9411], ["C", "1a", 0.8978, 0.1207, 0.838], ["C", "1a", 0.9134, 0.6951, 0.3951], ["C", "1a", 0.9544, 0.6934, 0.2955], ["C", "1a", 0.9788, 0.0018, 0.0984], ["H", "1a", 0.1306, 0.8749, 0.9608], ["H", "1a", 0.4992, 0.6085, 0.9588], ["H", "1a", 0.7002, 0.3598, 0.0624], ["H", "1a", 0.8066, 0.2385, 0.6991], ["H", "1a", 0.8042, 0.5631, 0.4209], ["H", "1a", 0.8461, 0.1205, 0.1409], ["H", "1a", 0.8774, 0.559, 0.2407], ["H", "1a", 1.0153, 0.9848, 0.8052], ["O", "1a", 0.2604, 0.6939, 0.1123], ["Cl", "1a", 0.2841, 0.2574, 0.5193], ["Cl", "1a", 0.3841, 0.2496, 0.2952], ["Cl", "1a", 0.4874, 0.6121, 0.7485], ["Cl", "1a", 0.9527, 0.8667, 0.587]], "relaxed_in": "r²SCAN+rVV10", "starting_structure": "a measured one from the Crystallography Open Database"}, "values": {"band_gap_eV": 2.99, "gap_type": "indirect", "valence_top_at": "Γ", "conduction_bottom_at": "zone-boundary point k = (0.5, 0, −0.5)", "least_direct_gap_eV": 3.09, "least_direct_gap_at": "Γ", "band_gap_with_spin_orbit_eV": 2.99}, "ground_state": {"method": "r²SCAN+rVV10", "program": "dft", "energy_above_hull_meV_per_atom": 252, "band_gap_eV": 2.34, "magnetic_order": "none"}, "notes_on_the_results": {"notes": ["Spin–orbit coupling doesn't change the gap in r²SCAN on this structure, and so is taken not to change HSE06's.", "The remaining notes are on the crystal's structure and ground state.", "Its volume ends 7% smaller than in the measured structure from which it began. The calculation leaves out thermal and zero-point expansion."]}, "run_times": {"this_property": ["HSE06 single point with band energies (28 atoms, 36 k-points, bands at 6 k-points): 33 s on 16 vCPUs (AMD EPYC).", "r²SCAN single point, 2 runs (28 atoms): 9 s (36 k-points) and 18 s (140 k-points) on 16 vCPUs (AMD EPYC).", "r²SCAN single point with band energies, 3 runs (28 atoms, 36 k-points): from 10 s (bands at 15 k-points) to 17 s (bands at 140 k-points) on 16 vCPUs (AMD EPYC), summing to 39 s.", "r²SCAN+SOC single point with band energies (28 atoms, 36 k-points, with a search for the band edges over many further k-points): 67 s on 16 vCPUs (AMD EPYC).", "Together these used 44 vCPU-minutes.", "Of these, the runs added for a study of the band edges with spin–orbit coupling (methods run: r²SCAN, r²SCAN+SOC) used 35 vCPU-minutes.", "A calculation may also rest on runs that weren't added for it."]}}